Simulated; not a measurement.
{"material": "Ce(111) on Mo₂C(111) (ζ-Fe₂N structure)", "family": "metal films on ceramics with which they would react", "design": {"metal": "Ce(111)", "substrate": "Mo2C(111)"}, "interface": "Ce(111) on Mo₂C(111) (ζ-Fe₂N structure)", "metal_structure": "fcc", "model": "A clean film on a clean face, at 0 K. It is strained to a common cell with at least six of its atoms to a layer, and never to a smaller one or a multiple of that, even where the two lattices match, so it usually meets the face at many different sites. The work of adhesion is the work to part them, or twice the metal's surface energy if that is less. The contact angle follows from it by the Young–Dupré equation.", "method": "r²SCAN+rVV10 with PAW at 450 eV, in the DFT code. The learned potential PET-MAD searched for the face's reconstruction and the film's placing, and DFT relaxed the lowest that it found, with the ceramic's lower half held and the film's outer layers rigid. There is no dipole correction. Each material's crystal and surface energy, and an insulator's band edges, were calculated once beforehand, and aren't among this design's timed runs.", "check_against_measurements": {"summary": "This method failed its check. On 45 pairs that would react, changes in the work of adhesion were 1.3 J/m² from those of liquid drops, mostly read at second hand, where 0.45 was allowed and predicting none gives 0.94. Under half of the large changes had the right sign. The drops' works were divided by 0.78, for temperature. A real drop lies on the products of its reaction, while this film lies on the unreacted crystal. The angle was not scored, and the height and any barrier are unchecked.", "properties": {}}, "warnings": ["To fit the cell, the film is strained by over 7% in one direction, far more than a thick film would hold. The work to part is that strained film's, while the metal's surface energy, which sets the contact angle and caps the work of adhesion, is the unstrained one."], "caution": "Some of these results are doubtful; see the notes after them.", "work_of_adhesion_J_per_m2": 2.87, "work_to_part_J_per_m2": 3.62, "work_to_part_before_sides_relax_J_per_m2": 4.38, "work_to_part_by_PET_MAD_J_per_m2": 3.48, "given_back_as_sides_relax_J_per_m2": {"film": 0.52, "ceramic": 0.23}, "contact_angle_degrees": 0, "metal_surface_energy_J_per_m2": 1.44, "ceramic_surface_energy_mean_of_both_faces_J_per_m2": 3.09, "first_layer_above_highest_ceramic_atom_angstrom": 1.58, "first_layer_to_nearest_ceramic_atom": {"Ce–Mo": {"least_angstrom": 2.82, "mean_angstrom": 3.03, "film_atoms": 11, "film_atoms_near_the_least": 10, "near_means_within_angstrom": 0.35}, "Ce–C": {"least_angstrom": 2.47, "mean_angstrom": 3.13, "film_atoms": 11, "film_atoms_near_the_least": 6, "near_means_within_angstrom": 0.35}}, "in_the_top_angstrom_of_a_cell_of_the_bare_face": "3 Mo and 2 C", "area_angstrom2": 98.0, "film_principal_strains": [0.0507, -0.0832], "angle_as_laid_between_film_shortest_in_plane_bond_and_face_shortest_repeat_degrees": 22.1, "k_mesh": [3, 2, 1], "crystals": ["Mo₂C is indexed in Pbcn, with a = 4.718 Å, b = 6.040 Å, c = 5.197 Å, as DFT relaxed it. It started from the Materials Project's entry mp-1552, which PET-MAD relaxed first."], "structure_relaxed_by_PET_MAD": {"cell_angstrom": [[3.848, 6.978, 0.0], [-10.191, 6.978, 0.0], [0.0, 0.0, 29.438]], "elements": ["Mo", "Mo", "Mo", "Mo", "Mo", "Mo", "C", "C", "C", "C", "Mo", "Mo", "Mo", "Mo", "C", "C", "C", "C", "Mo", "Mo", "Mo", "Mo", "Mo", "Mo", "Mo", "Mo", "Mo", "Mo", "Mo", "Mo", "C", "C", "C", "C", "Mo", "Mo", "Mo", "Mo", "C", "C", "C", "C", "Mo", "Mo", "Mo", "Mo", "Mo", "Mo", "Mo", "Mo", "Mo", "Mo", "Mo", "Mo", "C", "C", "C", "C", "Mo", "Mo", "Mo", "Mo", "C", "C", "C", "C", "Mo", "Mo", "Mo", "Mo", "Mo", "Mo", "Ce", "Ce", "Ce", "Ce", "Ce", "Ce", "Ce", "Ce", "Ce", "Ce", "Ce", "Ce", "Ce", "Ce", "Ce", "Ce", "Ce", "Ce", "Ce", "Ce", "Ce", "Ce", "Ce", "Ce", "Ce", "Ce", "Ce", "Ce", "Ce", "Ce", "Ce", "Ce", "Ce", "Ce", "Ce", "Ce", "Ce", "Ce", "Ce", "Ce", "Ce", "Ce", "Ce", "Ce"], "positions_angstrom": [[-7.443, 7.814, 5.5], [-0.423, 7.814, 5.5], [-4.638, 7.441, 6.064], [2.382, 7.441, 6.064], [-2.413, 5.487, 6.278], [-5.585, 12.465, 6.278], [-6.003, 9.079, 6.064], [-2.832, 2.102, 6.064], [2.575, 5.328, 6.086], [-4.445, 5.328, 6.086], [0.549, 5.262, 6.608], [-6.471, 5.262, 6.608], [-7.503, 10.36, 6.91], [-4.332, 3.382, 6.91], [0.608, 3.217, 6.891], [-2.564, 10.195, 6.891], [-0.928, 6.743, 7.039], [-7.948, 6.743, 7.039], [-4.608, 10.121, 7.264], [-1.436, 3.144, 7.264], [-9.464, 8.181, 7.472], [-2.444, 8.181, 7.472], [-6.464, 7.887, 8.03], [0.555, 7.887, 8.03], [2.688, 6.031, 8.271], [-4.332, 6.031, 8.271], [-1.433, 5.739, 8.809], [-4.605, 12.717, 8.809], [0.778, 3.809, 9.06], [-2.394, 10.786, 9.06], [-9.906, 7.17, 9.286], [-2.886, 7.17, 9.286], [-1.3, 3.682, 9.286], [-4.472, 10.659, 9.286], [-6.55, 10.526, 9.51], [-3.379, 3.549, 9.51], [-4.307, 8.637, 9.867], [-1.138, 1.656, 9.868], [-6.386, 8.494, 10.077], [0.633, 8.487, 10.078], [2.209, 4.986, 10.078], [-4.813, 4.987, 10.061], [-8.462, 8.363, 10.286], [-1.444, 8.364, 10.284], [0.755, 6.422, 10.551], [-6.265, 6.43, 10.525], [-6.553, 13.146, 11.076], [-3.368, 6.145, 11.053], [-1.156, 4.272, 11.32], [-4.35, 11.26, 11.323], [1.802, 3.971, 11.874], [-5.242, 3.972, 11.851], [-6.212, 8.981, 12.113], [0.798, 8.984, 12.109], [0.315, 5.371, 12.353], [-6.716, 5.415, 12.305], [-8.292, 8.893, 12.343], [-1.268, 8.9, 12.357], [-0.193, 1.801, 12.493], [-3.352, 8.759, 12.47], [-1.178, 6.845, 12.762], [-8.219, 6.843, 12.808], [3.789, 6.797, 13.201], [-3.227, 6.787, 13.15], [-4.806, 10.155, 13.122], [-1.641, 3.196, 13.124], [1.738, 6.616, 13.243], [-5.273, 6.606, 13.22], [-6.192, 11.693, 13.472], [-3.094, 4.676, 13.375], [-0.214, 4.387, 14.06], [-3.33, 11.341, 13.992], [-1.31, 9.451, 14.809], [-3.008, 13.946, 15.847], [-6.351, 14.711, 15.616], [0.354, 7.046, 15.7], [-1.071, 15.988, 15.396], [-4.287, 16.42, 14.754], [-8.648, 16.557, 15.504], [-1.141, 11.93, 16.053], [-5.112, 11.811, 16.401], [-4.013, 18.807, 15.989], [1.353, 13.45, 15.614], [-1.336, 8.158, 18.129], [-1.972, 11.008, 18.501], [-5.089, 12.394, 19.047], [-8.42, 13.921, 18.503], [0.159, 13.295, 18.442], [-2.996, 14.45, 18.516], [-5.964, 15.737, 18.182], [1.254, 9.733, 18.203], [-0.434, 16.052, 18.123], [-3.501, 17.338, 18.342], [-6.587, 18.527, 17.746], [0.071, 6.646, 21.27], [-0.732, 9.818, 21.27], [-3.862, 11.087, 21.27], [-6.991, 12.355, 21.27], [1.593, 11.721, 21.27], [-1.536, 12.99, 21.27], [-4.665, 14.258, 21.27], [-7.794, 15.527, 21.27], [0.79, 14.893, 21.27], [-2.339, 16.161, 21.27], [-5.469, 17.43, 21.27], [-2.551, 9.607, 23.938], [-3.354, 12.778, 23.938], [-6.484, 14.047, 23.938], [0.578, 8.338, 23.938], [-1.028, 14.681, 23.938], [-4.158, 15.95, 23.938], [-7.287, 17.218, 23.938], [-0.225, 11.51, 23.938], [-5.68, 10.875, 23.938], [-4.961, 19.121, 23.938], [2.101, 13.412, 23.938]]}, "structure_relaxed_by_DFT": {"cell_angstrom": [[3.848, 6.978, 0.0], [-10.191, 6.978, 0.0], [0.0, 0.0, 29.438]], "elements": ["Mo", "Mo", "Mo", "Mo", "Mo", "Mo", "C", "C", "C", "C", "Mo", "Mo", "Mo", "Mo", "C", "C", "C", "C", "Mo", "Mo", "Mo", "Mo", "Mo", "Mo", "Mo", "Mo", "Mo", "Mo", "Mo", "Mo", "C", "C", "C", "C", "Mo", "Mo", "Mo", "Mo", "C", "C", "C", "C", "Mo", "Mo", "Mo", "Mo", "Mo", "Mo", "Mo", "Mo", "Mo", "Mo", "Mo", "Mo", "C", "C", "C", "C", "Mo", "Mo", "Mo", "Mo", "C", "C", "C", "C", "Mo", "Mo", "Mo", "Mo", "Mo", "Mo", "Ce", "Ce", "Ce", "Ce", "Ce", "Ce", "Ce", "Ce", "Ce", "Ce", "Ce", "Ce", "Ce", "Ce", "Ce", "Ce", "Ce", "Ce", "Ce", "Ce", "Ce", "Ce", "Ce", "Ce", "Ce", "Ce", "Ce", "Ce", "Ce", "Ce", "Ce", "Ce", "Ce", "Ce", "Ce", "Ce", "Ce", "Ce", "Ce", "Ce", "Ce", "Ce", "Ce", "Ce"], "positions_angstrom": [[-7.443, 7.814, 5.5], [-0.423, 7.814, 5.5], [-4.638, 7.441, 6.064], [2.382, 7.441, 6.064], [-2.413, 5.487, 6.278], [-5.585, 12.465, 6.278], [-6.003, 9.079, 6.064], [-2.832, 2.102, 6.064], [2.575, 5.328, 6.086], [-4.445, 5.328, 6.086], [0.549, 5.262, 6.608], [-6.471, 5.262, 6.608], [-7.503, 10.36, 6.91], [-4.332, 3.382, 6.91], [0.608, 3.217, 6.891], [-2.564, 10.195, 6.891], [-0.928, 6.743, 7.039], [-7.948, 6.743, 7.039], [-4.608, 10.121, 7.264], [-1.436, 3.144, 7.264], [-9.464, 8.181, 7.472], [-2.444, 8.181, 7.472], [-6.464, 7.887, 8.03], [0.555, 7.887, 8.03], [2.688, 6.031, 8.271], [-4.332, 6.031, 8.271], [-1.433, 5.739, 8.809], [-4.605, 12.717, 8.809], [0.778, 3.809, 9.06], [-2.394, 10.786, 9.06], [-9.906, 7.17, 9.286], [-2.886, 7.17, 9.286], [-1.3, 3.682, 9.286], [-4.472, 10.659, 9.286], [-6.55, 10.526, 9.51], [-3.379, 3.549, 9.51], [-4.298, 8.639, 9.874], [-1.131, 1.656, 9.874], [-6.376, 8.504, 10.071], [0.638, 8.492, 10.072], [2.198, 4.971, 10.089], [-4.821, 4.978, 10.068], [-8.462, 8.366, 10.309], [-1.448, 8.368, 10.306], [0.744, 6.414, 10.527], [-6.268, 6.429, 10.506], [-6.559, 13.146, 11.069], [-3.376, 6.146, 11.067], [-1.181, 4.298, 11.32], [-4.366, 11.286, 11.327], [1.8, 3.978, 11.884], [-5.248, 3.975, 11.852], [-6.205, 9.013, 12.106], [0.795, 9.009, 12.11], [0.308, 5.379, 12.341], [-6.71, 5.445, 12.272], [-8.298, 8.884, 12.321], [-1.273, 8.901, 12.357], [-0.208, 1.8, 12.472], [-3.359, 8.773, 12.464], [-1.194, 6.847, 12.744], [-8.236, 6.839, 12.808], [3.767, 6.782, 13.171], [-3.236, 6.8, 13.173], [-4.78, 10.203, 13.141], [-1.652, 3.204, 13.141], [1.717, 6.671, 13.211], [-5.28, 6.678, 13.219], [-6.245, 11.664, 13.479], [-3.128, 4.666, 13.373], [-0.204, 4.358, 14.028], [-3.247, 11.351, 13.976], [-1.238, 9.293, 14.873], [-2.632, 13.992, 15.932], [-6.465, 14.634, 15.584], [0.311, 6.942, 15.794], [-0.935, 16.097, 15.433], [-4.275, 16.276, 14.748], [-8.462, 16.63, 15.645], [-1.06, 11.803, 16.034], [-4.823, 12.391, 16.066], [-4.209, 18.654, 15.97], [1.447, 13.51, 15.63], [-1.056, 7.977, 18.481], [-2.028, 11.097, 18.505], [-5.092, 12.437, 18.704], [-8.116, 13.709, 18.534], [0.414, 13.053, 18.392], [-2.724, 14.326, 18.639], [-5.737, 15.69, 18.402], [1.182, 9.802, 18.412], [-0.336, 16.25, 18.576], [-3.42, 17.355, 18.304], [-6.57, 18.679, 18.344], [-0.249, 6.96, 21.035], [-1.052, 10.132, 21.035], [-4.182, 11.4, 21.035], [-7.311, 12.669, 21.035], [1.273, 12.034, 21.035], [-1.856, 13.303, 21.035], [-4.985, 14.572, 21.035], [-8.114, 15.84, 21.035], [0.47, 15.206, 21.035], [-2.659, 16.475, 21.035], [-5.788, 17.743, 21.035], [-2.871, 9.92, 23.703], [-3.674, 13.092, 23.703], [-6.804, 14.36, 23.703], [0.258, 8.652, 23.703], [-1.348, 14.995, 23.703], [-4.478, 16.263, 23.703], [-7.607, 17.532, 23.703], [-0.545, 11.823, 23.703], [-6.0, 11.189, 23.703], [-5.281, 19.435, 23.703], [1.781, 13.726, 23.703]]}, "work_of_adhesion_is_capped": "The calculated work to part is larger than the metal's own work of cohesion, so the work of adhesion is the latter. The work to part is the interface's, and a margin of under about 0.1 J/m² doesn't settle which would break first.", "notes_on_the_results": {"warnings": ["The first layer's atoms have moved sideways against one another by 1.1 Å in rms, so that layer has turned or rearranged under the rest of the film, and the results are for that structure. In PET-MAD this placing takes 3.48 J/m² to part, against a median of 3.42 for all 16.", "Relaxed from where they part, the two sides would give 3.89 J/m². The work to part is less, since a side lies lower when it's relaxed as it was first made.", "By PET-MAD's energies of known phases, these two would react, by 0.15 eV an atom. This is their contact before any new phase has grown."]}, "run_times": ["search of a film's placings with PET-MAD (116 atoms): 128 s on 16 vCPUs (AMD EPYC).", "r²SCAN+rVV10 relaxation of a slab, 11 runs (44 to 116 atoms): 1,171 to 6,191 s each on 16 vCPUs (AMD EPYC, Intel Xeon).", "r²SCAN+rVV10 relaxation of a slab, 2 runs (72 atoms): 94 to 522 s each on 16 vCPUs (Intel Xeon)."]}